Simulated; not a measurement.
{"formula": "La4AuGaO", "space_group": "Cmcm", "property": "plasma frequency and Fermi velocity", "method": {"name": "r²SCAN", "program": "The DFT code and BoltzTraP2 26.3.1", "known_error": "In our tests on 28 metals, its plasma frequencies missed the measured ones by 13% in the median and were mostly too high, most of all in the magnets Fe and FeSn, at 1.7 and 2.6 times the measured."}, "notes": ["BoltzTraP2 interpolated the bands from 688 irreducible k-points. The sums over the Fermi surface are at 300 K, without spin–orbit coupling. The plasma frequency is Drude's, unscreened. All electrons are taken to have one mean free path λ, which isn't calculated. Correlations that make electrons heavier are left out."], "caution": "Some of these results are doubtful; see the notes after them.", "values": {"plasma_frequency_eV": 1.03, "rms_fermi_velocity_1e5_m_per_s": 2.13, "resistivity_times_mean_free_path_1e-16_ohm_m2": 110, "lowest_plasma_frequency_eV": 0.95, "highest_plasma_frequency_eV": 1.16, "resistivity_times_mean_free_path_along_best_axis_1e-16_ohm_m2": 93.6, "resistivity_times_mean_free_path_along_worst_axis_1e-16_ohm_m2": 127}, "structure": {"cell": {"a": 7.077, "b": 15.329, "c": 7.072}, "sites": [["La", "4c", 0, 0.065, 0.25], ["La", "4c", 0, 0.4322, 0.25], ["La", "8d", 0.25, 0.25, 0], ["Au", "4c", 0, 0.8798, 0.25], ["Ga", "4c", 0, 0.6266, 0.25], ["O", "4c", 0, 0.2536, 0.25]], "relaxed_in": "r²SCAN", "starting_structure": "a calculated one from the Alexandria database"}, "ground_state": {"method": "r²SCAN", "program": "dft", "energy_above_hull_meV_per_atom": 49, "magnetic_order": "none"}, "notes_on_the_results": {"notes": ["The plasma frequency is 1.16 eV along b, 0.96 along c and 0.95 along a, with a root mean square of 1.03. On their own k-mesh, these sums have 0.24 states per eV and atom at the Fermi level.", "The resistivity times λ is 93.6 × 10⁻¹⁶ Ω m² along b, 113 along c and 127 along a, with a harmonic mean of 110.", "In this method it has few carriers, whose number rests on a slight overlap of the bands, so these figures are only rough."]}, "run_times": {"this_property": ["r²SCAN single point with band energies, 7 runs (14 atoms, 128 k-points): from 14 s (bands at 42 k-points) to 66 s (bands at 688 k-points) on 16 vCPUs (AMD EPYC), summing to 4.1 min.", "BoltzTraP2, band interpolation and Boltzmann transport, 4 runs (14 atoms): from 2 s (9 bands, 115 irreducible k-points) to 4 s (9 bands, 688 irreducible k-points) on 4 vCPUs (AMD EPYC), summing to 11 s.", "Together these used 67 vCPU-minutes."]}}